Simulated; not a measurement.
{"formula": "MgRhAgIn", "space_group": "F-43m", "property": "optical response and colour of a metal", "method": {"name": "r²SCAN", "program": "dft", "known_error": "In our tests on 21 metals, its reflectance near 633 nm missed the measured one by 4 percentage points in the median, but by 19 to 28 in copper, TiN and AuAl₂, and in an earlier test by 38 in VN."}, "notes": ["The spectrum is that of independent particles, without local fields or spin–orbit coupling. The free electrons' damping isn't calculated, but taken as 0.1 eV. The transitions between bands are smeared by 0.1 eV, and their lifetimes, which would smooth peaks and dips, are left out.", "A reflectance is a flat surface's at normal incidence, and the colour is that of its mirror reflection in daylight. They and ε are means over polarisations. The film is free-standing and has that mean ε, and the sunlight is AM1.5G. The sphere is far smaller than the wavelength, and a value for a range is a mean over photon energy. The dip is the lowest clear local minimum from 390 to 750 nm, and its place is only rough.", "r²SCAN puts the filled d bands of Ag too high, so any transitions from them begin too low, in a true metal by some tenths of an eV.", "The lowest plasmon is taken as the first energy at which ε₁ rises through zero with an ε₂ under 2, or under 5 if that zero is sharp. The strongest peak of energy loss can lie far higher. Over 8 eV ε₁ often grazes zero, so the plasmon can be many eV wide, and another zero could have counted. Its energy hasn't been tested against measurement."], "values": {"unscreened_plasma_energy_of_free_electrons_eV": 6.98, "lowest_plasmon_eV": 11.99, "interband_onset_eV": null, "reflectance_percent": {"450 nm": 32, "550 nm": 48, "633 nm": 57, "650 nm": 58}, "permittivity_at_633_nm": {"ε1": -5.4, "ε2": 8.2}, "dip_in_reflectance": {"wavelength_nm": 470, "reflectance_percent": 31}, "interband_ε2": {"0.5 eV": 46, "0.75 eV": 18, "1 eV": 6.5, "1.25 eV": 3.6, "1.5 eV": 5.1, "2 eV": 7.5, "3 eV": 8.8, "5 eV": 5.0}, "plasmonic_quality_−ε1/ε2_at_633_nm": 0.66, "colour_CIELAB": {"L*": 75, "a*": 4, "b*": 19, "C*": 19}, "sunlight_absorbed_by_an_opaque_piece_percent": 33, "daylight_through_a_10_nm_film_percent": 49, "absorption_of_a_small_sphere_in_water_um2_per_um3": {"400 to 700 nm": 28, "700 to 1350 nm": 5.9}, "mean_interband_ε2_from_800_to_2500_nm": 13}, "structure": {"cell": {"a": 6.474}, "sites": [["Mg", "4a", 0, 0, 0], ["Rh", "4c", 0.25, 0.25, 0.25], ["Ag", "4d", 0.75, 0.75, 0.75], ["In", "4b", 0.5, 0.5, 0.5]], "relaxed_in": "r²SCAN", "starting_structure": "a calculated one from the Alexandria database"}, "ground_state": {"method": "r²SCAN", "program": "dft", "energy_above_hull_meV_per_atom": 53, "magnetic_order": "none"}, "notes_on_the_results": {"notes": ["The mean ε₁ first rises through zero at 2.52 eV, but with an ε₂ of 6.1 that is too damped to count as a plasmon. The lowest zero that is sharp, or has little loss, is the plasmon at 11.99 eV.", "Up to 8 eV, the mean ε₂ of the transitions between bands has local peaks of 7.5 at 1.9 eV, 13 at 3.4 eV and 8.3 at 6.2 eV. It is already over 1 at 0.3 eV, the lowest energy that is looked at, so no onset is given. A clear window, in which it stays under 1 just above the plasmon, is looked for only where the plasmon lies under 5 eV.", "Between 0.5 and 5 eV, a small sphere of it in water absorbs with its most prominent peak at 2.36 eV, where its cross-section for each volume is 38 μm² per μm³ and ε is −2.0 + 6.3i. By 5 eV that cross-section has risen further, to 69. The sphere's plasmon needs ε₁ near −3.5 and a small ε₂."]}, "run_times": {"this_property": ["r²SCAN single point with independent-particle optics (4 atoms, 1,024 k-points, 57 bands, k·p interpolation between the k-points): 23 s on 4 vCPUs (AMD EPYC)."]}}